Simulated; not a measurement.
{"formula": "Cs2LaBiSe4", "space_group": "P2/m", "property": "refractive index and optical absorption", "method": {"name": "r²SCAN+rVV10 by independent particles, moved to HSE06's gap, without excitons, local fields, phonons or spin–orbit coupling", "program": "dft", "known_error": "In our tests on 54 crystals with direct gaps over 1.2 eV, it missed the refractive index measured below the gap by 3% on average, while Abbe numbers were about a quarter too high, and absorption near the edge was often only half the measured."}, "notes": ["If p, d or f levels of Bi form a band edge, spin–orbit coupling mixes them, which can shrink the spread between polarisations. r²SCAN+rVV10 misplaces the f levels of La, so the transitions from or to them are unreliable.", "The onsets share the error of HSE06's gap. In our tests on 56 compounds of Tl, Pb or Bi, HSE06 without spin–orbit coupling missed the measured gap by 0.5 eV on average, and was usually too wide.", "Coordinates of k are in the reciprocal axes of the conventional cell.", "The remaining notes are on the crystal's structure and ground state.", "Without spin–orbit coupling, the gap in r²SCAN+rVV10 of a compound of Pb, Bi or Po can be far wider than the real one, as it is in PbTe and Bi₂Te₃.", "With spin–orbit coupling a gap in r²SCAN+rVV10 is usually too narrow, so it needn't be nearer the real one than the gap without."], "caution": "Some of these results are doubtful; see the notes after them.", "values": {"refractive_index_at_long_wavelengths": 2.56, "electronic_permittivity": 6.57, "refractive_index_at_589_nm": 2.85, "refractive_index_at_589_nm_by_polarisation": {"nearly perpendicular to the ab plane": 2.66, "at 6° from a": 2.89, "along b": 2.98}, "birefringence_at_long_wavelengths": 0.189, "birefringence_at_589_nm": 0.317, "abbe_number": null, "onset_of_direct_absorption_at_1_per_μm_eV": 2.71, "onset_above_band_gap_eV": 0.4, "onset_of_direct_absorption_at_10_per_μm_eV": 3.03, "direct_absorption_at_589_nm_per_μm": 0, "efficiency_of_an_ideal_solar_cell_0.5_μm_thick_by_direct_absorption_percent": 7.7}, "structure": {"cell": {"a": 7.588, "b": 4.385, "c": 8.707, "beta": 106.9}, "sites": [["Cs", "1a", 0, 0, 0], ["Cs", "1e", 0.5, 0.5, 0], ["La", "1f", 0, 0.5, 0.5], ["Bi", "1g", 0.5, 0, 0.5], ["Se", "2m", 0.2353, 0, 0.6942], ["Se", "2n", 0.2728, 0.5, 0.3066]], "relaxed_in": "r²SCAN+rVV10", "starting_structure": "a calculated one from the Alexandria database"}, "ground_state": {"method": "r²SCAN+rVV10", "program": "dft", "energy_above_hull_meV_per_atom": 3, "magnetic_order": "none"}, "notes_on_the_results": {"notes": ["Every transition is moved up by 0.31 eV, which makes the least direct gap 2.58 eV, as in HSE06. The band gap in HSE06 is 2.30 eV, and without phonons nothing is absorbed between the two.", "The transition across r²SCAN+rVV10's least direct gap, at the zone-boundary point k = (0.5, 0, 0), is allowed: its Kane energy 2|p|²/m is 1.43 eV, as a mean over polarisations.", "Some polarisation reaches 1 per μm at 2.61 eV, and at 3.00 eV all of them do, a spread of 0.40 eV. The first polarisation lies nearly perpendicular to the bc plane and the last at 20° from c, 78° apart.", "Up to 10 eV, the mean ε₂, smoothed by 0.1 eV, has peaks of 13 at 4.2 eV and 5.5 at 6.9 eV.", "The mean index rises by 0.3114 from 656 to 486 nm, for an Abbe number of 5.9, which doesn't count, since the crystal absorbs at or near those wavelengths.", "Sunlight (AM1.5G) offers 8.9 mA/cm² above the band gap of 2.30 eV, of which a film 500 nm thick on a mirror, with no reflection at its front, absorbs 4.2 by direct transitions. With only the radiative loss of a perfect absorber with that gap, a film's efficiency would be 7.7%.", "Spin–orbit coupling, which is left out, narrows the least direct gap by 0.54 eV, and may move the onsets by as much. The absorption at 589 nm could then be much stronger. A solar cell's efficiency could be far from this one."]}, "run_times": {"this_property": ["HSE06 single point with band energies (8 atoms, 48 k-points, bands at 5 k-points): 28 s on 16 vCPUs (Intel Xeon).", "r²SCAN+rVV10 single point with independent-particle optics (8 atoms, 72 k-points, 36-point k-mesh for the optics, 114 bands, k·p interpolation between the k-points): 68 s on 4 vCPUs (Intel Xeon).", "r²SCAN+rVV10 single point with independent-particle optics (8 atoms, 72 k-points, 1 k-point for the optics, 29 empty bands): 37 s on 4 vCPUs (Intel Xeon).", "Together these used 14 vCPU-minutes."]}}